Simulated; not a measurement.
{"formula": "SnS", "space_group": "Cmcm", "property": "Seebeck coefficient against doping and temperature", "of": {"carriers": "electrons"}, "method": {"name": "Boltzmann equation at a constant relaxation time, on r²SCAN's bands with spin–orbit coupling and without rVV10", "program": "The DFT code and BoltzTraP2 26.3.1", "known_error": "In our tests on 18 doped crystals with gaps under 1 eV in r²SCAN, it missed 76 measured coefficients by 24 μV/K in the median, and nine in ten by under 100."}, "notes": ["BoltzTraP2 interpolated the bands from 268 k-points that symmetry leaves distinct, and misses further points near the edges by about 1 meV.", "Each mass is that of one parabolic band with as many electrons and the same conductivity or Seebeck coefficient. Those are of the electrons alone, and count the undoped crystal's own among them.", "The values without an axis are for grains of all orientations side by side.", "While one sign of carrier conducts, the coefficient depends on how the relaxation time changes with energy, and not on its length. The second set of values has scattering in proportion to the density of states, which in doped crystals missed measurements by more, nearly always falling short, and sometimes had the wrong sign.", "Doping only moves the Fermi level in the static crystal's bands, which is crude at 10²¹ per cm³. Phonon drag and polarons are left out, and whether the crystal can be so doped or so heated isn't calculated."], "caution": "Some of these results are doubtful; see the notes after them.", "values": {"net_doping_per_cm3": [1e+18, 1e+19, 1e+20, 1e+21], "seebeck_coefficient_microvolt_per_K": {"300 K": [-458, -264, -99, -27], "600 K": [-548, -352, -167, -58], "900 K": [-498, -405, -217, -87]}, "seebeck_coefficient_with_scattering_by_density_of_states_microvolt_per_K": {"300 K": [-409, -219, -70, -2], "600 K": [-500, -304, -127, -10], "900 K": [-509, -354, -167, -25]}, "seebeck_coefficient_by_axis_microvolt_per_K": {"a": {"300 K": [-458, -264, -99, -29], "600 K": [-549, -353, -168, -60], "900 K": [-558, -408, -219, -89]}, "b": {"300 K": [-458, -263, -98, -28], "600 K": [-547, -351, -166, -57], "900 K": [-473, -403, -216, -84]}, "c": {"300 K": [-458, -264, -99, -23], "600 K": [-547, -351, -166, -55], "900 K": [-420, -401, -214, -91]}}, "conductivity_over_relaxation_time_1e18_per_ohm_m_s": {"300 K": [0.063, 0.63, 6.2, 56], "600 K": [0.062, 0.62, 6.1, 56], "900 K": [0.079, 0.61, 6.0, 55]}, "conductivity_over_relaxation_time_by_axis_1e18_per_ohm_m_s": {"a": {"300 K": [0.08, 0.8, 7.9, 74], "600 K": [0.079, 0.79, 7.8, 74], "900 K": [0.097, 0.78, 7.7, 73]}, "b": {"300 K": [0.078, 0.78, 7.7, 69], "600 K": [0.077, 0.76, 7.5, 68], "900 K": [0.099, 0.75, 7.4, 67]}, "c": {"300 K": [0.032, 0.32, 3.1, 26], "600 K": [0.031, 0.31, 3.0, 26], "900 K": [0.041, 0.3, 3.0, 26]}}, "undoped_seebeck_coefficient_microvolt_per_K": {"600 K": -406, "900 K": -277}, "undoped_seebeck_coefficient_with_scattering_by_density_of_states_microvolt_per_K": {"600 K": -708, "900 K": -478}, "undoped_seebeck_coefficient_by_axis_microvolt_per_K": {"a": {"600 K": -725, "900 K": -506}, "b": {"600 K": -302, "900 K": -198}, "c": {"600 K": -103, "900 K": -61}}, "undoped_conductivity_over_relaxation_time_1e18_per_ohm_m_s": {"600 K": 0.0013, "900 K": 0.043}, "undoped_conductivity_over_relaxation_time_by_axis_1e18_per_ohm_m_s": {"a": {"600 K": 0.0014, "900 K": 0.045}, "b": {"600 K": 0.0017, "900 K": 0.057}, "c": {"600 K": 0.00083, "900 K": 0.027}}, "undoped_carriers_of_each_sign_per_cm3": {"600 K": 1.6e+16, "900 K": 5.2e+17}, "fermi_level_above_the_conduction_band_bottom_eV": {"300 K": [-0.07, -0.01, 0.1, 0.44], "600 K": [-0.2, -0.08, 0.07, 0.43], "900 K": [-0.33, -0.17, 0.04, 0.41]}, "conductivity_mass_in_electron_masses": {"300 K": [0.45, 0.45, 0.45, 0.5], "600 K": [0.45, 0.45, 0.46, 0.5], "900 K": [0.46, 0.46, 0.47, 0.51]}, "seebeck_mass_in_electron_masses": {"300 K": [0.76, 0.76, 0.76, 0.91], "600 K": [0.77, 0.77, 0.77, 0.98], "900 K": [0.79, 0.79, 0.8, 1.0]}, "highest_power_factor_over_relaxation_time_1e10_W_per_m_K2_s": {"300 K": 6.3, "600 K": 19, "900 K": 42}, "doping_at_that_power_factor_per_cm3": {"300 K": 6e+19, "600 K": 1e+21, "900 K": 1e+21}, "seebeck_coefficient_at_that_power_factor_microvolt_per_K": {"300 K": -131, "600 K": -58, "900 K": -87}, "with_a_coefficient_of_at_least_100_microvolt_per_K": {"highest_power_factor_over_relaxation_time_1e10_W_per_m_K2_s": {"600 K": 18, "900 K": 38}, "doping_at_that_power_factor_per_cm3": {"600 K": 2e+20, "900 K": 7e+20}, "seebeck_coefficient_at_that_power_factor_microvolt_per_K": {"600 K": -128, "900 K": -101}}, "gap_of_these_bands_eV": 0.91}, "structure": {"cell": {"a": 3.718, "b": 11.409, "c": 5.657}, "sites": [["Sn", "4c", 0, 0.1469, 0.25], ["S", "4c", 0, 0.8034, 0.25]], "relaxed_in": "r²SCAN+rVV10", "starting_structure": "a calculated one from the Materials Project"}, "ground_state": {"method": "r²SCAN+rVV10", "program": "dft", "energy_above_hull_meV_per_atom": 112, "magnetic_order": "none"}, "notes_on_the_results": {"notes": ["The undoped crystal's own electrons and holes change the coefficient by 10 μV/K or more up to 10¹⁸ per cm³ at 900 K, and the second set's often at heavier doping and lower temperature too. Those values hang on the gap, and on giving electrons and holes the same relaxation time. r²SCAN usually makes a gap too narrow. HSE06 gives these bands a gap of 1.31 eV.", "The bands have a gap of 0.91 eV, against a gap of 0.91 eV without spin–orbit coupling.", "Within 0.3 eV of their bottom, the conduction bands have minima at a point near k = (0.38, 0.01, 0) (2 valleys). Here k is in the reciprocal axes of the conventional cell. Valleys with a barrier of under 15 meV between them count as one.", "The undoped values hang on the gap, and the coefficient above all on the assumption that electrons and holes have the same relaxation time. At 600 K they hold only for a perfect crystal, since a real one's defects can outnumber so few carriers. At 300 K the gap is too wide for the sums to give them.", "The highest power factor is sought among the dopings of 10¹⁷ to 10²¹ per cm³ that give the coefficient the carriers' own sign, and leave the Fermi level within 0.5 eV of the gap. At 600 and 900 K it is still rising at one of those limits. At 600 and 900 K its coefficient is under 100 μV/K in size, so the carriers' own conduction of heat would leave a poor thermoelectric.", "The remaining notes are on the crystal's structure and ground state.", "The crystal lies 112 meV per atom above another structure of this formula, a measured one (COD 8104281) in space group Pnma.", "At its size, the gap in r²SCAN+rVV10 is typically 20 to 40% too narrow, by our tests, and can be under half the real one."]}, "run_times": {"this_property": ["r²SCAN single point, 2 runs (4 atoms): 5 s (72 k-points) and 6 s (320 k-points) on 4 vCPUs (AMD EPYC).", "r²SCAN single point with band energies, 2 runs (4 atoms, 192 k-points): 6 s (bands at 27 k-points) and 12 s (bands at 190 k-points) on 4 vCPUs (AMD EPYC).", "r²SCAN+SOC single point with band energies, 3 runs (4 atoms, 144 k-points): from 7 s (bands at 70 k-points) to 13 s (bands at 71 k-points) on 16 vCPUs, summing to 29 s.", "BoltzTraP2, band interpolation and Boltzmann transport (4 atoms, 4 bands, 268 irreducible k-points): 5 s on 4 vCPUs (AMD EPYC).", "BoltzTraP2, band interpolation and search for valleys (4 atoms, 4 bands, 268 irreducible k-points): 3 s on 4 vCPUs (AMD EPYC).", "Together these used 10 vCPU-minutes."]}}